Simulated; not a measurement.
{"formula": "Zr3Cu4Ge2", "space_group": "P-62m", "property": "surface energy and work function", "of": {"face": "(1 1 -2 0)", "terminations": ["2 Cu, with CuGe2 at 0.76 Å beneath it as cut", "Cu, with 2 Zr at 0.22 Å beneath it as cut"]}, "method": {"name": "r²SCAN on a slab", "program": "dft", "known_error": "In our r²SCAN tests, work functions were 0.2 eV too low on average and up to 0.7 (37 faces of 16 crystals), and five elements' mean surface energies within 21% of measurement; compounds' are untested."}, "notes": ["The surface stress is rough: in our test on one face of a metal, it went from 0.8 to 1.9 N/m with the mesh and the thickness.", "The cut breaks 24.8 Zr–Cu (2.61 to 3.03 Å), 9.0 Cu–Ge (2.49 Å), 9.0 Zr–Ge (2.79 Å) and 9.0 Zr–Zr (3.36 Å) bonds per nm², for the two new faces together.", "The slab's two sides differ, so its energy and stress are their means, and any pair of numbers is in the order of the terminations.", "The slab is bare and stoichiometric. A learned potential (PET-OMat) chose its cut and starting positions, from which r²SCAN relaxed it, with its middle held. A reconstruction may have been missed, and no other thickness was tried."], "structure": {"cell": {"a": 6.404, "c": 4.007}, "sites": [["Zr", "3f", 0.4081, 0, 0], ["Cu", "1a", 0, 0, 0], ["Cu", "3g", 0.7615, 0, 0.5], ["Ge", "2d", "1/3", "2/3", 0.5]], "relaxed_in": "r²SCAN", "starting_structure": "a calculated one from the Materials Project", "slab": {"atoms": 36, "thickness_A": 12.8, "surface_cell": {"a": 4.01, "b": 11.09, "gamma": 90.0}}}, "values": {"mean_surface_energy_J_per_m2": 1.89, "work_function_eV": [4.55, 3.42], "mean_tensile_surface_stress_averaged_over_directions_N_per_m": 1.5, "outer_atoms_move_out_from_slab_middle_A": [{"Cu": -0.3}, {"Cu": -0.2}]}, "ground_state": {"method": "r²SCAN", "program": "dft", "energy_above_hull_meV_per_atom": 0, "magnetic_order": "none"}, "run_times": {"this_property": ["The learned potential PET-OMat, first guess at the structure, which DFT may not use (9 atoms): 8 s on 4 vCPUs (Intel Xeon).", "The learned potential PET-OMat, screening and relaxations of candidate slabs, 4 runs (at most 112 atoms): from 29 s (1 face) to 3.6 min (11 faces) on 16 vCPUs (AMD EPYC), summing to 6.6 min.", "r²SCAN relaxation in a fixed cell (36 atoms, 36 k-points, cell with vacuum, 5 steps): 66 s on 16 vCPUs (AMD EPYC).", "r²SCAN relaxation in a fixed cell (27 atoms, 54 k-points, cell with vacuum, 5 steps): 5.3 min on 4 vCPUs (Intel Xeon Platinum 8488C).", "r²SCAN single point (36 atoms, 70 k-points, cell with vacuum): 4 s on one H100 GPU.", "r²SCAN single point, 3 runs: from 77 s (9 atoms, 1,470 k-points) to 4.0 min (27 atoms, 126 k-points, cell with vacuum) on 4 vCPUs (Intel Xeon), summing to 8.8 min.", "r²SCAN relaxation in a fixed cell (27 atoms, 36 k-points, cell with vacuum, 5 steps): 24 s on 16 vCPUs (AMD EPYC).", "r²SCAN single point (27 atoms, 81 k-points, cell with vacuum): 25 s on 16 vCPUs (AMD EPYC).", "r²SCAN single point (9 atoms, 1,377 k-points): 32 s on 4 vCPUs (AMD EPYC).", "Together these used 3.3 vCPU-hours and 4 s of an H100.", "These runs were for 3 cuts of its faces together."]}}